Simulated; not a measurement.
{"formula": "HfZr2Pt4Sb4", "space_group": "I-42m", "property": "Seebeck coefficient against doping and temperature", "of": {"carriers": "holes"}, "method": {"name": "Boltzmann equation at a constant relaxation time, on r²SCAN's bands with spin–orbit coupling", "program": "The DFT code and BoltzTraP2 26.3.1", "known_error": "In our tests on 18 doped crystals with gaps under 1 eV in r²SCAN, it missed 76 measured coefficients by 24 μV/K in the median, and nine in ten by under 100."}, "notes": ["BoltzTraP2 interpolated the bands from 167 k-points that symmetry leaves distinct, and misses further points near the edges by about 2 meV.", "In an intermetallic compound of a transition metal, HSE06 can make the gap far too wide.", "Each mass is that of one parabolic band with as many holes and the same conductivity or Seebeck coefficient. Those are of the holes alone, and count the undoped crystal's own among them.", "The values without an axis are for grains of all orientations side by side.", "While one sign of carrier conducts, the coefficient depends on how the relaxation time changes with energy, and not on its length. The second set of values has scattering in proportion to the density of states, which in doped crystals missed measurements by more, nearly always falling short, and sometimes had the wrong sign.", "Doping only moves the Fermi level in the static crystal's bands, which is crude at 10²¹ per cm³. Phonon drag and polarons are left out, and whether the crystal can be so doped or so heated isn't calculated.", "The remaining notes are on the crystal's structure and ground state.", "With spin–orbit coupling a gap in r²SCAN is usually too narrow, so it needn't be nearer the real one than the gap without."], "caution": "Some of these results are doubtful; see the notes after them.", "structure": {"cell": {"a": 6.37, "c": 12.532}, "sites": [["Hf", "2a", 0, 0, 0], ["Zr", "4d", 0, 0.5, 0.25], ["Pt", "8i", 0.2342, 0.2342, 0.1298], ["Sb", "4c", 0, 0.5, 0], ["Sb", "4e", 0, 0, 0.2661]], "relaxed_in": "r²SCAN", "starting_structure": "a calculated one from the Open Quantum Materials Database"}, "values": {"net_doping_per_cm3": [1e+18, 1e+19, 1e+20, 1e+21], "seebeck_coefficient_microvolt_per_K": {"300 K": [520, 328, 169, 60], "600 K": [654, 456, 268, 109], "900 K": [529, 516, 323, 144]}, "seebeck_coefficient_with_scattering_by_density_of_states_microvolt_per_K": {"300 K": [410, 223, 85, 18], "600 K": [541, 346, 167, 40], "900 K": [90, 409, 228, 70]}, "seebeck_coefficient_by_axis_microvolt_per_K": {"a": {"300 K": [528, 335, 175, 58], "600 K": [658, 460, 271, 105], "900 K": [523, 514, 321, 138]}, "c": {"300 K": [502, 311, 154, 66], "600 K": [643, 446, 261, 121], "900 K": [544, 519, 328, 158]}}, "conductivity_over_relaxation_time_1e18_per_ohm_m_s": {"300 K": [0.035, 0.35, 3.4, 30], "600 K": [0.032, 0.32, 3.1, 26], "900 K": [0.033, 0.27, 2.6, 22]}, "conductivity_over_relaxation_time_by_axis_1e18_per_ohm_m_s": {"a": {"300 K": [0.036, 0.36, 3.6, 35], "600 K": [0.035, 0.35, 3.4, 29], "900 K": [0.036, 0.29, 2.9, 24]}, "c": {"300 K": [0.033, 0.32, 2.9, 22], "600 K": [0.026, 0.26, 2.5, 20], "900 K": [0.026, 0.22, 2.1, 18]}}, "undoped_seebeck_coefficient_microvolt_per_K": {"600 K": -197, "900 K": -114}, "undoped_seebeck_coefficient_with_scattering_by_density_of_states_microvolt_per_K": {"600 K": -662, "900 K": -430}, "undoped_seebeck_coefficient_by_axis_microvolt_per_K": {"a": {"600 K": -243, "900 K": -119}, "c": {"600 K": -28, "900 K": -99}}, "undoped_conductivity_over_relaxation_time_1e18_per_ohm_m_s": {"600 K": 0.00053, "900 K": 0.022}, "undoped_conductivity_over_relaxation_time_by_axis_1e18_per_ohm_m_s": {"a": {"600 K": 0.00062, "900 K": 0.025}, "c": {"600 K": 0.00034, "900 K": 0.017}}, "undoped_carriers_of_each_sign_per_cm3": {"600 K": 6100000000000000.0, "900 K": 3.2e+17}, "fermi_level_below_the_valence_band_top_eV": {"300 K": [-0.08, -0.02, 0.06, 0.22], "600 K": [-0.24, -0.12, 0.01, 0.19], "900 K": [-0.42, -0.25, -0.06, 0.15]}, "conductivity_mass_in_electron_masses": {"300 K": [0.8, 0.81, 0.83, 0.93], "600 K": [0.88, 0.89, 0.9, 1.1], "900 K": [1.1, 1.1, 1.1, 1.3]}, "seebeck_mass_in_electron_masses": {"300 K": [1.2, 1.3, 1.6, 2.0], "600 K": [1.7, 1.7, 1.8, 2.0], "900 K": [1.9, 1.9, 1.9, 1.9]}, "highest_power_factor_over_relaxation_time_1e10_W_per_m_K2_s": {"300 K": 14, "600 K": 34, "900 K": 47}, "doping_at_that_power_factor_per_cm3": {"300 K": 4e+20, "600 K": 6e+20, "900 K": 7e+20}, "seebeck_coefficient_at_that_power_factor_microvolt_per_K": {"300 K": 99, "600 K": 145, "900 K": 169}, "with_a_coefficient_of_at_least_100_microvolt_per_K": {"highest_power_factor_over_relaxation_time_1e10_W_per_m_K2_s": {"300 K": 14}, "doping_at_that_power_factor_per_cm3": {"300 K": 4e+20}, "seebeck_coefficient_at_that_power_factor_microvolt_per_K": {"300 K": 100}}, "gap_of_these_bands_eV": 0.93}, "ground_state": {"method": "r²SCAN", "program": "dft", "energy_above_hull_meV_per_atom": 0, "magnetic_order": "none"}, "notes_on_the_results": {"notes": ["The undoped crystal's own electrons and holes change the coefficient by 10 μV/K or more up to 10¹⁸ per cm³ at 900 K, and the second set's often at heavier doping and lower temperature too. Those values hang on the gap, and on giving electrons and holes the same relaxation time. HSE06 gives these bands a gap of 1.15 eV.", "The bands have a gap of 0.93 eV, against a gap of 1.06 eV without spin–orbit coupling.", "Within 0.3 eV of their top, the valence bands have maxima at Γ (one valley), at Γ (one valley, 0.05 eV lower) and at the zone-boundary point k = (0.5, 0.5, 0) (2 valleys, 0.12 eV lower). Here k is in the reciprocal axes of the conventional cell. Valleys with a barrier of under 15 meV between them count as one.", "The undoped values hang on the gap, and the coefficient above all on the assumption that electrons and holes have the same relaxation time. At 600 K they hold only for a perfect crystal, since a real one's defects can outnumber so few carriers. At 300 K the gap is too wide for the sums to give them.", "The highest power factor is sought among the dopings of 10¹⁷ to 10²¹ per cm³ that give the coefficient the carriers' own sign, and leave the Fermi level within 0.5 eV of the gap. At 300 K its coefficient is under 100 μV/K in size, so the carriers' own conduction of heat would leave a poor thermoelectric.", "The remaining notes are on the crystal's structure and ground state.", "Without spin–orbit coupling, a narrow gap in r²SCAN of a compound of Sb, Te, Hg or Tl can be too wide as well as too narrow."]}, "run_times": {"this_property": ["r²SCAN+SOC single point with band energies, 3 runs (11 atoms, 36 k-points): from 16 s (bands at 20 k-points) to 2.2 min (bands at 107 k-points) on 16 vCPUs, summing to 3.4 min.", "BoltzTraP2, band interpolation and Boltzmann transport (11 atoms, 24 bands, 167 irreducible k-points): 8 s on 4 vCPUs (AMD EPYC).", "BoltzTraP2, band interpolation and search for valleys (11 atoms, 24 bands, 167 irreducible k-points): 3 s on 4 vCPUs (AMD EPYC).", "Together these used 55 vCPU-minutes."]}}